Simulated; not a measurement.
{"material": "amorphous SiO₂/largely crystalline HfO₂ with an oxide layer of 75% Y and 25% B", "family": "dipole layers between amorphous silica and largely crystalline hafnia", "design": {"dopant": "Y", "codopant": "B", "share": 25}, "added_cations_1e14_per_cm2": {"B": 1.81, "Y": 5.44}, "method": "Learned potentials made this structure. NEP89 quenched the two films, and PET-MAD relaxed them, and then, with every mass set to 25 u, melted the middle of the stack at 5000 K, held it at 3200 K for 4.5 ps, cooled it to 1400 K in 9 ps and then to 100 K, and relaxed it. r²SCAN at 500 eV (PAW, Γ point, dipole correction) then relaxed it for up to 12 steps, towards 0.12 eV/Å. Atoms tagged 0 stayed where the potentials put them, and those tagged 2 moved as one body. The undoped stacks' and crystalline oxides' values were calculated beforehand in the DFT code, with the same PAW files. A threshold shift is the vacuum step of a blank, which is the same stack with a layer of HfO₂, less this stack's.", "check_against_measurements": "This method missed its check: for six elements, differences between mean shifts were 0.32 V off, where 0.25 was allowed and predicting no change gives 0.44. That supports a large change's direction, and not its size. The other quantities are unchecked. No measured shift was compared for B. Measured with Y alone, in other stacks: −0.14 V for 0.1 nm of its oxide, and −0.22 V for 0.7 nm (Zheng et al., IEEE Transactions on Electron Devices, 2022).", "limits": "There is no silicon channel, gate metal or fixed charge, and the layer was put at the interface by hand. The potentials have no explicit long-range electrostatics. PET-MAD's energies favour large dipoles more than r²SCAN's do, so it probably exaggerates differences between layers. The slab's free faces can set its gap. The melt's height is fixed by an assumed volume for each oxide, which the added thickness mostly repeats.", "note": "This is one small glass. Its step scatters from glass to glass by 0.6 to 1.2 V, depending on the layer, so only the mean of many is a prediction. A state's shares are as the DFT code divides it among the atoms, and another division would give other shares.", "zero_of_the_shifts": "The blank only adds HfO₂ to HfO₂, which should shift nothing, yet its vacuum step lies 0.26 ± 0.05 V from that of the stack with no layer, for an unknown cause. So the zero of these shifts is unsure by about that much, and those from the blank were mostly more negative than the measured ones.", "threshold_shift_of_all_cells_V": {"mean": -0.289, "standard_error": 0.069, "cells": 127, "mean_from_the_stack_with_no_layer": -0.021}, "r2SCAN": {"vacuum_step_hafnia_less_silica_eV": -1.025, "slab_gap_eV": 4.467, "highest_filled_state_shares": {"O": 0.95, "Si": 0.0, "Hf": 0.05, "B": 0.0, "Y": 0.0}, "lowest_empty_state_shares": {"O": 0.42, "Si": 0.0, "Hf": 0.54, "B": 0.0, "Y": 0.03}, "threshold_shift_V": -0.546, "largest_force_left_eV_per_angstrom": 0.659, "dopants": {"B": {"effective_coordination_number": 2.97, "oxygen_bond_angstrom": 1.366, "share_of_its_oxygens_on_Si": 0.33, "share_of_its_oxygens_on_Hf": 0.33}, "Y": {"effective_coordination_number": 5.43, "oxygen_bond_angstrom": 2.27, "share_of_its_oxygens_on_Si": 0.39, "share_of_its_oxygens_on_Hf": 0.48}}, "Si_O_Si_bridges": 43, "oxygens_on_one_Si": 10, "O_O_bonds": 0}, "structure_from_the_learned_potentials": {"cell_angstrom": [10.5, 10.5, 29.0], "elements": "O Si Si O O Si Si O O Si O O O O O O Si Si O O O O O Si O O O O O Si O O Si Si Si O O O O O Si O Si O O Si O Si O O O O O O Si Si Si O Si O Si O O O O O Si Si Si O O O O O O O Hf O O Hf Hf O Hf O Hf O O Hf O O O Hf O O Hf O Hf O O Hf O O O O Hf O O O Hf Hf O O O Hf O Hf O Hf O O O Hf O Hf O Hf O O O Hf O O Hf O O Hf O Hf O O O Hf O O O B O O O Y O Y Y O O O O O B O O Y Y Y", "tags": "01110110100100100000110011110000010110001101001101000110001101001101100012212112121121211212222111121122221221122221211121122112121112212211212211111111111111111111", "positions_angstrom": [[3.617, 1.126, 7.592], [0.15, 3.093, 10.933], [8.552, 9.793, 11.659], [8.379, 0.627, 10.699], [2.63, 7.328, 5.765], [7.002, 5.825, 12.098], [2.737, 2.339, 11.438], [6.095, 4.151, 6.002], [5.905, 6.357, 11.011], [1.507, 3.139, 6.388], [9.418, 0.23, 6.219], [1.761, 8.163, 10.171], [2.141, 4.634, 6.149], [0.182, 6.115, 6.211], [6.121, 2.819, 10.402], [10.441, 2.784, 6.055], [6.279, 2.517, 6.192], [1.749, 6.162, 6.541], [7.219, 9.412, 7.07], [8.988, 1.961, 8.142], [5.338, 0.497, 11.511], [9.854, 3.325, 12.349], [2.459, 2.173, 5.491], [8.832, 9.543, 7.171], [6.374, 4.863, 13.2], [4.607, 8.517, 11.339], [8.154, 5.242, 11.047], [1.823, 1.454, 12.425], [9.32, 8.074, 6.775], [2.61, 7.685, 8.86], [4.846, 8.746, 6.532], [6.202, 2.205, 7.791], [6.778, 5.261, 6.992], [1.763, 1.643, 14.038], [9.443, 6.507, 7.147], [0.067, 1.625, 10.196], [7.133, 9.02, 11.518], [1.699, 2.822, 7.983], [9.465, 6.393, 8.778], [7.808, 2.2, 5.74], [0.606, 7.894, 11.265], [6.527, 2.037, 13.181], [3.26, 8.761, 6.308], [10.447, 6.36, 11.085], [5.09, 1.649, 5.476], [9.194, 1.832, 6.517], [2.967, 1.546, 10.048], [5.674, 9.526, 12.104], [9.324, 9.931, 8.67], [10.055, 4.084, 9.79], [3.969, 6.852, 9.174], [2.619, 8.9, 7.786], [6.53, 4.688, 8.492], [8.702, 10.187, 13.225], [5.633, 2.076, 11.808], [3.077, 2.262, 8.619], [6.088, 8.315, 7.438], [6.265, 6.781, 6.948], [9.429, 5.511, 10.099], [1.719, 3.571, 11.104], [3.602, 1.123, 5.961], [4.151, 2.753, 12.1], [8.343, 5.433, 6.648], [1.749, 6.509, 8.148], [7.981, 6.858, 12.947], [9.861, 8.928, 11.184], [5.746, 3.326, 8.869], [9.326, 0.93, 9.386], [5.144, 7.495, 10.176], [5.972, 8.356, 9.07], [3.092, 10.142, 5.458], [4.138, 3.494, 8.719], [1.906, 6.558, 16.65], [0.35, 7.951, 21.518], [0.399, 9.702, 23.473], [8.658, 8.033, 17.25], [1.765, 9.701, 21.998], [10.053, 7.176, 15.014], [4.309, 5.976, 19.87], [7.014, 2.694, 22.017], [7.544, 9.64, 17.866], [5.602, 0.949, 21.528], [2.439, 9.642, 17.974], [6.293, 7.941, 17.868], [9.605, 4.445, 23.109], [7.826, 2.31, 15.761], [8.458, 9.698, 23.539], [3.246, 2.294, 17.572], [7.08, 6.281, 15.755], [8.125, 4.444, 21.73], [3.552, 8.029, 18.492], [7.014, 6.195, 22.016], [3.2, 9.699, 23.533], [8.459, 6.198, 23.538], [1.764, 2.7, 21.996], [3.752, 0.554, 18.857], [0.026, 7.222, 16.98], [6.864, 2.686, 19.838], [4.834, 5.292, 17.515], [7.017, 9.696, 22.012], [6.452, 1.0, 17.754], [1.553, 9.972, 19.835], [5.644, 2.694, 23.489], [5.598, 4.444, 21.53], [1.764, 6.201, 21.998], [2.88, 7.951, 21.714], [2.111, 4.056, 17.874], [8.128, 7.946, 21.725], [9.604, 7.947, 23.108], [7.596, 6.299, 17.67], [4.381, 2.923, 19.121], [5.599, 7.94, 21.53], [8.458, 2.694, 23.542], [9.606, 0.948, 23.107], [5.644, 6.193, 23.489], [7.996, 2.417, 17.77], [0.348, 4.45, 21.517], [0.33, 1.001, 19.294], [3.895, 0.156, 16.477], [7.28, 9.932, 15.932], [0.401, 2.7, 23.474], [3.027, 5.94, 18.207], [1.443, 2.635, 19.932], [4.347, 4.448, 23.111], [5.643, 9.697, 23.48], [0.532, 4.338, 19.257], [6.857, 6.231, 19.733], [2.882, 0.948, 21.712], [9.665, 5.695, 18.055], [4.347, 7.947, 23.111], [0.641, 8.887, 17.694], [1.276, 5.077, 14.153], [5.464, 1.11, 19.518], [2.878, 4.453, 21.715], [0.4, 6.198, 23.475], [5.257, 7.738, 19.529], [0.353, 0.954, 21.517], [4.348, 0.947, 23.109], [2.886, 0.504, 14.403], [1.536, 1.094, 17.638], [8.131, 0.947, 21.722], [5.658, 4.465, 19.334], [3.201, 2.7, 23.525], [3.201, 6.201, 23.53], [8.961, 0.451, 18.518], [2.443, 4.412, 14.417], [4.681, 2.71, 16.184], [0.301, 1.501, 14.607], [1.134, 7.656, 12.76], [8.853, 1.836, 13.78], [1.605, 5.992, 19.701], [9.97, 5.775, 13.231], [5.603, 4.607, 15.321], [6.422, 9.699, 19.77], [9.745, 2.875, 18.62], [7.151, 4.262, 17.805], [2.484, 3.049, 14.502], [3.551, 5.222, 14.62], [3.082, 10.2, 15.471], [5.737, 9.438, 13.725], [2.502, 9.006, 15.692], [7.789, 8.229, 14.671], [2.246, 7.136, 14.547], [5.81, 0.939, 15.294]]}, "structure_after_r2SCAN": {"cell_angstrom": [10.5, 10.5, 29.0], "elements": "O Si Si O O Si Si O O Si O O O O O O Si Si O O O O O Si O O O O O Si O O Si Si Si O O O O O Si O Si O O Si O Si O O O O O O Si Si Si O Si O Si O O O O O Si Si Si O O O O O O O Hf O O Hf Hf O Hf O Hf O O Hf O O O Hf O O Hf O Hf O O Hf O O O O Hf O O O Hf Hf O O O Hf O Hf O Hf O O O Hf O Hf O Hf O O O Hf O O Hf O O Hf O Hf O O O Hf O O O B O O O Y O Y Y O O O O O B O O Y Y Y", "tags": "01110110100100100000110011110000010110001101001101000110001101001101100012212112121121211212222111121122221221122221211121122112121112212211212211111111111111111111", "positions_angstrom": [[3.617, 1.126, 7.592], [0.229, 3.105, 10.754], [8.577, 9.705, 11.632], [8.466, 0.599, 10.731], [2.63, 7.328, 5.765], [7.139, 5.791, 11.996], [2.755, 2.424, 11.4], [6.095, 4.151, 6.002], [5.929, 6.403, 11.058], [1.507, 3.139, 6.388], [9.418, 0.23, 6.219], [1.742, 8.152, 10.148], [2.141, 4.634, 6.149], [0.182, 6.115, 6.211], [6.174, 2.873, 10.372], [10.441, 2.784, 6.055], [6.279, 2.517, 6.192], [1.749, 6.162, 6.541], [7.219, 9.412, 7.07], [8.988, 1.961, 8.142], [5.344, 0.548, 11.219], [9.925, 3.381, 12.158], [2.459, 2.173, 5.491], [8.832, 9.543, 7.171], [6.576, 4.768, 13.071], [4.561, 8.542, 11.264], [8.11, 5.154, 10.832], [1.791, 1.751, 12.489], [9.32, 8.074, 6.775], [2.61, 7.685, 8.86], [4.846, 8.746, 6.532], [6.202, 2.205, 7.791], [6.778, 5.261, 6.992], [1.649, 1.611, 14.099], [9.443, 6.507, 7.147], [0.133, 1.595, 10.125], [7.093, 9.051, 11.54], [1.699, 2.822, 7.983], [9.465, 6.393, 8.778], [7.808, 2.2, 5.74], [0.618, 7.763, 11.236], [6.549, 1.968, 13.034], [3.26, 8.761, 6.308], [10.496, 6.221, 11.015], [5.09, 1.649, 5.476], [9.194, 1.832, 6.517], [2.959, 1.54, 10.055], [5.594, 9.63, 11.961], [9.324, 9.931, 8.67], [10.081, 4.039, 9.604], [3.969, 6.852, 9.174], [2.619, 8.9, 7.786], [6.53, 4.688, 8.492], [8.818, 10.11, 13.17], [5.639, 2.075, 11.698], [3.077, 2.262, 8.619], [6.088, 8.315, 7.438], [6.265, 6.781, 6.948], [9.444, 5.434, 10.021], [1.781, 3.638, 10.894], [3.602, 1.123, 5.961], [4.183, 2.784, 12.048], [8.343, 5.433, 6.648], [1.749, 6.509, 8.148], [8.214, 6.764, 12.779], [9.847, 8.774, 11.169], [5.746, 3.326, 8.869], [9.349, 0.919, 9.372], [5.152, 7.485, 10.165], [5.972, 8.356, 9.07], [3.092, 10.142, 5.458], [4.138, 3.494, 8.719], [2.189, 6.47, 16.252], [0.58, 7.904, 21.126], [0.629, 9.655, 23.08], [8.986, 8.008, 16.966], [1.995, 9.653, 21.606], [10.219, 6.955, 14.829], [4.548, 5.945, 19.507], [7.244, 2.646, 21.624], [7.801, 9.583, 17.545], [5.832, 0.901, 21.136], [2.709, 9.618, 17.592], [6.602, 7.86, 17.528], [9.836, 4.397, 22.716], [7.907, 2.421, 15.441], [8.688, 9.651, 23.146], [3.408, 2.286, 17.139], [7.454, 6.167, 15.528], [8.355, 4.396, 21.337], [3.81, 7.999, 18.111], [7.244, 6.147, 21.624], [3.43, 9.651, 23.14], [8.69, 6.15, 23.146], [1.995, 2.652, 21.603], [4.006, 0.531, 18.37], [0.359, 7.166, 16.69], [7.107, 2.627, 19.446], [5.071, 5.232, 17.184], [7.247, 9.648, 21.619], [6.711, 0.918, 17.408], [1.778, 9.903, 19.405], [5.874, 2.646, 23.096], [5.828, 4.396, 21.138], [1.994, 6.153, 21.605], [3.11, 7.903, 21.322], [2.332, 4.054, 17.533], [8.358, 7.898, 21.332], [9.834, 7.899, 22.716], [7.947, 6.236, 17.43], [4.595, 2.879, 18.754], [5.83, 7.892, 21.137], [8.688, 2.646, 23.149], [9.836, 0.9, 22.714], [5.874, 6.145, 23.096], [8.229, 2.363, 17.434], [0.578, 4.402, 21.124], [0.563, 0.981, 18.906], [3.915, 0.182, 15.947], [7.477, 9.792, 15.626], [0.631, 2.652, 23.081], [3.277, 5.903, 17.849], [1.691, 2.589, 19.554], [4.577, 4.4, 22.718], [5.873, 9.649, 23.087], [0.774, 4.3, 18.906], [7.104, 6.166, 19.401], [3.112, 0.901, 21.32], [9.949, 5.66, 17.79], [4.577, 7.899, 22.718], [0.969, 8.944, 17.038], [1.616, 4.781, 13.948], [5.674, 1.092, 19.122], [3.108, 4.405, 21.322], [0.63, 6.15, 23.082], [5.51, 7.693, 19.144], [0.583, 0.906, 21.124], [4.578, 0.899, 22.716], [2.304, 0.133, 14.212], [1.727, 1.07, 17.276], [8.361, 0.899, 21.329], [5.863, 4.408, 18.962], [3.431, 2.652, 23.132], [3.431, 6.154, 23.137], [9.207, 0.433, 18.14], [2.722, 4.134, 14.43], [5.002, 2.595, 15.972], [0.149, 1.763, 14.578], [1.258, 7.428, 12.672], [8.838, 1.831, 13.474], [1.835, 5.989, 19.312], [10.25, 5.544, 13.16], [6.045, 4.388, 15.194], [6.647, 9.652, 19.405], [9.986, 2.859, 18.245], [7.393, 4.224, 17.472], [2.616, 2.786, 14.823], [3.868, 4.87, 14.524], [3.183, 9.973, 15.011], [5.439, 9.734, 13.54], [3.158, 8.659, 15.183], [8.279, 8.066, 14.568], [2.766, 6.855, 14.172], [5.976, 0.81, 15.059]]}, "run_times": ["melt and quench of 2 cells with the learned potential PET-MAD, 64 runs (164 atoms): 1,966 to 5,581 s each on 4 vCPUs (AMD EPYC, Intel Xeon).", "r²SCAN relaxation, 127 runs (164 atoms): 121 to 955 s each on 16 vCPUs (AMD EPYC, Intel Xeon).", "HSE06 single point, 4 runs (164 atoms): 541 to 671 s each on 16 vCPUs (AMD EPYC)."]}